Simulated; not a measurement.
{"title": "Selective deposition: Mo(CO)₆ [hexacarbonylmolybdenum] on a layer of the inhibitor Hthd [2,2,6,6-tetramethyl-3,5-heptanedione (enol)] on bare Mo(110)", "layer": {"each_molecule_binds_by": "Hthd → C₁₁H₁₉O₂* + ½ H₂", "molecules_in_the_full_cell": 2, "molecules_per_nm2": 1.3, "note": "The layer is taken as given here, whether or not it would form and last at a process's temperature."}, "notation": "A star marks what is bound to the surface, and an inhibitor's group is written as its formula in square brackets.", "series": [{"series": "Selective deposition: Mo(CO)₆ [hexacarbonylmolybdenum] on a layer of Hthd [2,2,6,6-tetramethyl-3,5-heptanedione (enol)] on each surface", "what_changes": "the surface"}, {"series": "Selective deposition: each precursor on a layer of Hthd [2,2,6,6-tetramethyl-3,5-heptanedione (enol)] on bare Mo(110)", "what_changes": "the precursor"}, {"series": "Selective deposition: Mo(CO)₆ [hexacarbonylmolybdenum] on a layer of each inhibitor on bare Mo(110)", "what_changes": "the inhibitor"}], "method": {"slab": "The slab was cut from the bulk crystal, with 4 atomic layers. The lowest 2 are held at the bulk's places. Its pattern was then repeated in a wider cell. Learned potentials proposed the layer's packing. For this record DFT relaxed all but the 44 held atoms of the slab's 152 (Mo₈₈C₂₂H₃₈O₄), in a periodic cell of 12.96 by 13.34 Å at 117° (1.54 nm²) that is 27.5 Å high. Those atoms and that height are the full layer's.", "dft": "Plane-wave PAW DFT, with a cutoff of 540 eV (around which the plane waves fade out), a 2×2 mesh of k-points shifted from Γ by 0.5 and 0.5 of a step, Gaussian smearing of 0.2 eV and a dipole correction. Each gas is one molecule in a box, at the same cutoff. Structures were converged on r²SCAN+rVV10's own forces, to 0.05 eV/Å, or at worst 0.1, unless a doubt says otherwise, by our optimiser, in which a learned potential only chooses the next point. Each energy is then a single point with a search for lower electronic states, magnetic ones included. The values in optB88-vdW and rev-vdW-DF2 are such single points on r²SCAN+rVV10's structures, and not those methods' own minima or saddles.", "search": "The structures were proposed by the potential PET-MAD (PET-MAD-S 1.6, learned from r²SCAN without spin), with D3(BJ) added. For binding, the whole precursor was dropped on the layer from up to 32 starts, and the lowest were briefly annealed with the layer. A reaction's own start counts as bound too, unless the potential's way in to it has a hump that would hinder it. A lower start behind such a hump is noted, or listed as a reaction if it binds by over 1.8 eV. Each search's energies count from the lowest, in DFT, of a few forms of the layer alone, among them any lower one that it had itself made. These reactions were searched, unless a note says otherwise: the sort that is fastest on the clean face and up to two others, at the roomiest places that the layer leaves, and the likeliest of a few sorts of attack on the inhibitor. For each, the precursor was lowered into the layer from up to 32 starts, held with its bonds half made, and annealed. The lowest structures were climbed to saddles, or scanned along those bonds. Where the top was low, the precursor was also drawn back out by stages, to look for a higher point on its way in. DFT then converged the best path's top and its products, but didn't follow the path between them. A saddle has a negative curvature in DFT along the reacting bonds, and may have soft unstable motions besides. Where none was reached, the top is a structure that springs held, without the springs' energy, which can lie above or below the true saddle. Where the way in has a top too, the values are for the one whose free energy at 500 K is estimated to be higher, and each rate takes whichever is higher by its own method and temperature. A second learned potential also annealed some of the best structures, and its structure is used where DFT found that clearly lower. A lower pose or path, or another reaction altogether, may exist.", "states": "All of these are r²SCAN+rVV10's, unless a key names another method. An atom's number is its place in the cell, and a bonded neighbour is any atom within about 1.3 times the sum of the covalent radii, which at a saddle can be a mere contact. Energies count from the surface before the step, with any arriving gas far away. The dipole is the whole cell's, and is positive where its positive end is on top. The room above a site is the mean distance to the inhibitors' nearest heavy atom from points 1.5, 3 and 4.5 Å above it, each counted up to 6 Å. Positions are those of the precursor and the atoms that hold it, with the vacuum along +z.", "rates": "Rates are by transition-state theory, from each named method's energies on r²SCAN+rVV10's structures, with a value for each temperature. The spread is the range of the methods' logarithms. rev-vdW-DF2 and optB88-vdW are close kin, so their agreement shows little. Gases are ideal, with their translation, rigid rotation, symmetry number and spin. Estimated vibrations come from a rule of ours, which turns a gas's rigid motions into soft vibrations and is fitted to calculated ones, so their prefactors are only typical ones. On 919 calculated states, most of them outside that fit, it misses the free energy's thermal part by 12% on average (about 13-fold in a rate at 280 °C), and by far more with bulky ligands, so it's shifted to match a like calculated state where there is one. For a bulky precursor that is bonded or reacting on an insulator's layer, that shift instead comes from fits of ours to how tightly its structure is held, made on about 4,000 calculated states. With each face left out in turn, they miss those states' thermal part by 5% on average (about threefold in a rate at 250 °C). They're less sure in the most crowded states, and at a top that is no saddle. On a conductor's layer the same fits are used, and are less sure, since they were made on insulators. They're corrected there by half of their mean miss on the clean face, for that precursor or else for others. Every site is taken to cover 0.2 nm², to match the calculated one, to ignore its neighbours and to trap each molecule that strikes it while it's empty. Desorption follows from that by detailed balance. “At once” marks a constant over kT/h, about 10¹³ s⁻¹, where this theory fails and no spread is given. A reaction's rate is how fast an unreacted site is converted for good, if that were its only reaction. A product can fall back until its by-product leaves, or until a further step uses it up, which is assumed to take a second. Only the time that a site spends unreacted is counted, unless a reaction's note says otherwise, so a rate can exceed that step's. A reaction with no barrier, whose product lies below the bound molecule, is taken straight from the gas, with no wait as that molecule, so its rate is an upper limit. The rate includes the wait for a molecule, so it can't exceed the collisions, and methods that all reach that limit may still differ on the barrier. Tunnelling, other conformers and a weakly bound molecule's free gliding are left out, so the spread isn't the whole error. These are single steps on an ideal face, and not rates of growth."}, "known_errors": ["This method's transition states missed our check against measurements: r²SCAN+rVV10 put 18 of 19, mostly of small molecules on silicon and metals, lower against the gas than experiments do, and was off by 0.38 eV on average (76% of their mean size, or 3.7 decades in a rate at 250 °C), and rev-vdW-DF2 by 0.30 eV (59%). A second check judged r²SCAN+rVV10's mean errors by pass marks that we fixed beforehand. Its measurements are mostly of small molecules, and its desorptions mostly of weakly bound ones, near 200 K. The 55 free-energy barriers to desorption from metals were 22% off, mostly too high, which passes, but is no better than guessing one value for all (rev-vdW-DF2 was 30% off, mostly too low, and misses). Without Au and Ag r²SCAN+rVV10's error is 32%, which would miss. The 31 on bare oxides and graphite were 18% off, which passes (rev-vdW-DF2 was 29% off, and misses). The 20 prefactors of desorption were 1.5 decades off, mostly too high, which only just passes, but is no better than guessing one value for all. The 16 free-energy barriers to a first reaction on metals were 26% off, mostly too low, which misses (rev-vdW-DF2 was 26% off, mostly too low, and misses). The 14 free-energy barriers to a layer's decomposition on metals were 51% off, mostly too high, which misses, and is no better than guessing one value for all (rev-vdW-DF2 was 50% off, and misses). The worst was four times too high, in a perfect layer that left its fragments no free site, and 3 more layers gave no value. The 10 chances that a precursor reacts at a collision were 4.2 decades off, too high in 8, which misses, and is no better than guessing one value for all (rev-vdW-DF2 was 4.0 decades off, too high in 8, and misses). About half of those references are our estimates from the dose that saturates a face, whereas the calculation is for its best site. The 12 chances that H₂ or CH₄ reacts at a collision with a metal were 1.6 decades off, too high in 12, which passes (rev-vdW-DF2 was 1.0 decades off, too high in 10, and passes). The 43 full layers' densities were 27% off, which misses. On metals the outcome was right for 42 of 43 molecules that react on heating, and 18 of 27 that leave whole, which misses. Another 5 of its slowest cases hadn't ended. No rate was checked for a precursor of Mo, Ru or Hf, on a native oxide, or for any precursor on a layer.", "The layer is one packing in a small periodic cell, on an ideal slab, and a missing molecule repeats in every cell. A real layer has a range of gaps, and boundaries and dirt, and can spread aside to make room. A co-reactant can also change it, as by hydrolysing a silane's remaining ligands. So these numbers don't say whether a real film grows. No barrier in a layer has been checked against a measurement.", "Forty cases on layers were searched again, from another seed and with twice the effort. In r²SCAN+rVV10, 76 bound states moved by 0.06 eV on average (5% of the binding), and three were lower by 0.2 to 0.9 eV. 126 reactions' tops moved by 0.15 eV (13% of their mean distance from the gas's level): 12 were lower by 0.2 to 1.3 eV, and 14 higher by 0.2 to 1.0. So the fastest rate at 250 °C moved over a hundredfold on 17 of 75 faces. Both searches share their potentials and their rules for sites, and can miss the same path.", "Outside the rates, energies are electronic ones, extrapolated to no smearing, with no zero-point, thermal or entropy terms and no spin–orbit coupling. They hold for this slab and coverage, and the slab's size wasn't varied for this case.", "These are calculated steps on ideal slabs, and no forecast of whether or where a film grows, even where the methods agree. A rule that we built on such steps called 22 of 50 published cases of selective deposition rightly (44%), where always saying “no selectivity” gets 25."], "on_the_full_layer": {"the_layer_alone": {"room_above_the_roomiest_site_Å": 4.0, "work_function_eV": 3.37, "dipole_e_Å": 1.27}, "binding": {"value": {"quantity": "adsorption energy of the whole precursor, which is negative where it binds", "eV": {"r²SCAN+rVV10": -0.53, "optB88-vdW": -0.59, "rev-vdW-DF2": -0.34}, "agreement": "The slab's 3 methods with dispersion agree on the sign, and span 0.25 eV, or 47% of r²SCAN+rVV10's value."}, "held_by": "bonding of its O to the face's Mo", "shortest_distances_Å": {"its O to the face's Mo": 2.4}, "height_of_its_Mo_above_the_undisturbed_layer's_highest_heavy_atom_Å": 1.1, "bader_charge_of_the_bound_molecule_e": -0.2, "notes_on_the_results": {"doubts": ["The whole precursor binds more strongly once it has entered between the inhibitors, which is listed as a reaction."]}}, "reactions": [{"sort": "scission of its Mo–CO bond", "equation": "Mo(CO)₆ → Mo(CO)₅* + CO*"}, {"sort": "the whole precursor's entry between the inhibitors, to bind there", "equation": "Mo(CO)₆ → Mo(CO)₆*, between the inhibitors"}], "not_searched": ["No further reaction was searched, since in the learned potential the precursor reacts freely with the face itself."], "rates": {"celsius": [150, 250, 350], "gas_pressure_Pa": 10, "log10_collisions_with_a_site_per_second": [4.2, 4.2, 4.1], "the_whole_molecule": {"vibrations": "estimated", "entropy_of_adsorption_J_per_mol_K_at_250_C_and_1_bar": -176, "desorption": {"log10_prefactor_per_second_at_250_C": 17.1, "arrhenius_activation_energy_eV_at_250_C": {"r²SCAN+rVV10": 0.5, "optB88-vdW": 0.56}, "log10_rate_constant_per_second": {"r²SCAN+rVV10": [11.1, 12.3, 13.0], "rev-vdW-DF2": ["at once", "at once", "at once"], "optB88-vdW": [10.5, 11.7, 12.6]}}, "log10_share_of_sites_taken_if_it_did_not_react": {"r²SCAN+rVV10": [-6.9, -8.1, -8.9], "rev-vdW-DF2": [-9.2, -10.0, -10.5], "optB88-vdW": [-6.3, -7.6, -8.5], "spread": [2.9, 2.4, 2.0]}}, "reactions": [{"equation": "Mo(CO)₆ → Mo(CO)₅* + CO*"}, {"equation": "Mo(CO)₆ → Mo(CO)₆*, between the inhibitors"}]}}, "on_the_layer_with_one_molecule_missing": {"the_layer_alone": {"room_above_the_roomiest_site_Å": 4.7, "work_function_eV": 3.78, "dipole_e_Å": 0.93}, "binding": {"doubts": ["Some of these results are doubtful; see the notes after them."], "value": {"quantity": "adsorption energy of the whole precursor, which is negative where it binds", "eV": {"r²SCAN+rVV10": -5.4, "optB88-vdW": -4.5, "rev-vdW-DF2": -4.74}, "agreement": "The slab's 3 methods with dispersion agree on the sign, and span 0.90 eV, or 17% of r²SCAN+rVV10's value."}, "held_by": "bonding of its C to the face's Mo, bonding of its Mo to the face's Mo and bonding of its O to the face's Mo", "shortest_distances_Å": {"its C to the face's Mo": 2.02}, "height_of_its_Mo_above_the_undisturbed_layer's_highest_heavy_atom_Å": -2.1, "bader_charge_of_the_bound_molecule_e": -3.71, "notes_on_the_results": {"doubts": ["It counts as whole here, but has taken so much charge from the surface that it has all but reacted."]}}, "reactions": [{"sort": "scission of its Mo–CO bond", "equation": "Mo(CO)₆ → Mo(CO)₅* + CO*"}, {"sort": "the reaction of a pose as DFT relaxed it", "equation": "Mo(CO)₆ → its products* (Mo–C parted)", "outcome": "A pose that the learned potential had reached from the gas, with springs keeping the precursor whole, reacted as DFT relaxed it. No barrier before that pose was searched for.", "values": [{"quantity": "reaction energy with all the products on the surface, from the layer and the gas apart", "eV": {"r²SCAN+rVV10": -5.52, "optB88-vdW": -4.66, "rev-vdW-DF2": -4.87}, "agreement": "The slab's 3 methods with dispersion agree on the sign, and span 0.86 eV, or 16% of r²SCAN+rVV10's value."}], "states": [{"state": "the products on the surface", "energy_eV": -5.52, "height_of_its_Mo_above_the_undisturbed_layer's_highest_heavy_atom_Å": -2.0, "bonded_neighbours_Å": {"Mo121": "C126 1.99, C124 1.99, C132 2.00, C130 2.35, C122 2.38, C128 2.50, Mo87 2.70, Mo83 3.03, Mo82 3.12, Mo67 3.38"}, "bader_charges_e": {"Mo121": 1.22}, "work_function_eV": 4.27, "dipole_e_Å": 0.49}], "positions_Å": {"the products on the surface": "Mo67 -0.70 -5.45 12.63; Mo69 -3.03 -3.19 12.62; Mo70 -3.44 -5.92 12.73; Mo78 4.58 -4.30 12.71; Mo81 2.64 0.58 12.73; Mo82 2.34 -2.22 12.62; Mo83 1.87 -4.90 12.59; Mo86 -0.06 0.01 12.62; Mo87 -0.44 -2.60 12.68; Mo121 0.70 -3.45 14.97; C122 1.12 -1.33 13.96; O123 1.14 -0.07 14.40; C124 -0.56 -2.25 15.94; O125 -1.24 -1.51 16.51; C126 2.02 -2.81 16.32; O127 2.75 -2.48 17.14; C128 -1.48 -4.15 13.97; O129 -2.74 -4.29 14.43; C130 2.79 -4.29 14.32; O131 3.92 -4.40 14.83; C132 0.11 -4.91 16.21; O133 -0.30 -5.66 16.98"}}], "not_searched": ["No further reaction was searched, since in the learned potential the precursor reacts freely with the face itself."], "note_on_the_rates": "The bound precursor hardly leaves at these temperatures, so its metal is taken up however slowly it then reacts.", "rates": {"celsius": [150, 250, 350], "gas_pressure_Pa": 10, "log10_collisions_with_a_site_per_second": [4.2, 4.2, 4.1], "the_whole_molecule": {"vibrations": "estimated", "entropy_of_adsorption_J_per_mol_K_at_250_C_and_1_bar": -231, "desorption": {"log10_prefactor_per_second_at_250_C": 20.0, "arrhenius_activation_energy_eV_at_250_C": {"r²SCAN+rVV10": 5.35, "rev-vdW-DF2": 4.69, "optB88-vdW": 4.46}, "log10_rate_constant_per_second": {"r²SCAN+rVV10": [-43.7, -31.5, -23.3], "rev-vdW-DF2": [-35.9, -25.2, -17.9], "optB88-vdW": [-33.1, -22.9, -16.0], "spread": [10.6, 8.6, 7.3]}}, "log10_share_of_sites_taken_if_it_did_not_react": {"r²SCAN+rVV10": [0.0, 0.0, 0.0], "rev-vdW-DF2": [0.0, 0.0, 0.0], "optB88-vdW": [0.0, 0.0, 0.0], "spread": [0.0, 0.0, 0.0]}}, "reactions": [{"equation": "Mo(CO)₆ → Mo(CO)₅* + CO*"}, {"equation": "Mo(CO)₆ → its products* (Mo–C parted)", "note": "No barrier was found on the path to its product, so its rate is an upper limit.", "vibrations": "estimated", "log10_chance_that_a_colliding_molecule_reacts_before_it_leaves": {"r²SCAN+rVV10": [0.0, 0.0, 0.0], "rev-vdW-DF2": [0.0, 0.0, 0.0], "optB88-vdW": [0.0, 0.0, 0.0], "spread": [0.0, 0.0, 0.0]}, "log10_rate_per_site_per_second_if_it_were_the_only_reaction": {"r²SCAN+rVV10": [4.2, 4.2, 4.1], "rev-vdW-DF2": [4.2, 4.2, 4.1], "optB88-vdW": [4.2, 4.2, 4.1], "spread": [0.0, 0.0, 0.0]}}]}}, "run_times": ["annealing of the layer with the learned potential PET-MAD and D3(BJ), 2 runs (120 to 152 atoms): 360 to 432 s each on 16 vCPUs (AMD EPYC, Intel Xeon).", "search for the precursor's poses on the layer with the learned potential PET-MAD and D3(BJ), 2 runs (133 to 165 atoms): 841 to 1,083 s each on 16 vCPUs (AMD EPYC, Intel Xeon).", "search for the precursor's reaction in the layer with the learned potential PET-MAD and D3(BJ), 2 runs (133 to 165 atoms): 2,155 to 5,124 s each on 16 vCPUs (AMD EPYC).", "r²SCAN+rVV10 relaxation of a molecule in the DFT code, with the learned potential PET-MAD choosing the steps (13 atoms): 85 s on 8 vCPUs (AMD EPYC).", "r²SCAN+rVV10 single point of a molecule in the DFT code, with a search for lower electronic states (13 atoms): 46 s on 8 vCPUs (AMD EPYC).", "r²SCAN+rVV10 relaxation, with the learned potential PET-MAD choosing the steps, 11 runs (120 to 165 atoms): 202 to 864 s each on 16 vCPUs (AMD EPYC, Intel Xeon).", "anneals by molecular dynamics, and relaxations with a learned potential, and not DFT, 4 runs (133 to 165 atoms): 159 to 191 s each on one shared H100.", "r²SCAN+rVV10 single point, with a search for lower electronic states, 11 runs (120 to 165 atoms): 1,000 to 4,535 s each on 16 vCPUs (AMD EPYC, Intel Xeon).", "r²SCAN+rVV10 held relaxation, with the learned potential PET-MAD choosing the steps (165 atoms): 1,479 s on 16 vCPUs (Intel Xeon).", "r²SCAN+rVV10 search for a saddle in the DFT code, with the learned potential PET-MAD choosing the steps, 3 runs (133 to 165 atoms): 1,778 to 2,680 s each on 16 vCPUs (Intel Xeon).", "rev-vdW-DF2 single point, with a search for lower electronic states, 11 runs (120 to 165 atoms): 464 to 1,440 s each on 16 vCPUs (AMD EPYC, Intel Xeon).", "optB88-vdW single point, with a search for lower electronic states, 11 runs (120 to 165 atoms): 446 to 2,303 s each on 16 vCPUs (AMD EPYC, Intel Xeon).", "rev-vdW-DF2 single point of a molecule in the DFT code, with a search for lower electronic states (13 atoms): 25 s on 8 vCPUs (AMD EPYC).", "optB88-vdW single point of a molecule in the DFT code, with a search for lower electronic states (13 atoms): 25 s on 8 vCPUs (AMD EPYC)."]}